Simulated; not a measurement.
{"formula": "CdInPS", "space_group": "R3m", "property": "refractive index and optical absorption", "method": {"name": "r²SCAN+rVV10 by independent particles, moved to HSE06's gap, without excitons, local fields, phonons or spin–orbit coupling", "program": "dft", "known_error": "In our tests on 54 crystals with direct gaps over 1.2 eV, it missed the refractive index measured below the gap by 3% on average, while Abbe numbers were about a quarter too high, and absorption near the edge was often only half the measured."}, "notes": ["The onsets share the error of HSE06's gap. In our tests on 150 semiconductors to which it gave 1 to 4 eV, HSE06 missed the measured gap by 0.3 eV on average, and was up to about 1 eV too narrow in ionic ones.", "The remaining notes are on the crystal's structure and ground state.", "The gap in r²SCAN+rVV10 is typically 20 to 30% too narrow, by our tests."], "caution": "Some of these results are doubtful; see the notes after them.", "values": {"refractive_index_at_long_wavelengths": 2.66, "electronic_permittivity": 7.07, "refractive_index_at_589_nm": 2.94, "birefringence_at_long_wavelengths": 0.055, "birefringence_at_589_nm": 0.007, "abbe_number": null, "onset_of_direct_absorption_at_1_per_μm_eV": 1.65, "onset_above_band_gap_eV": 0.06, "onset_of_direct_absorption_at_10_per_μm_eV": 2.85, "direct_absorption_at_589_nm_per_μm": 4.1, "efficiency_of_an_ideal_solar_cell_0.5_μm_thick_by_direct_absorption_percent": 27.7}, "structure": {"cell": {"a": 4.146, "c": 20.379}, "sites": [["Cd", "3a", 0, 0, 0], ["In", "3a", 0, 0, 0.4965], ["P", "3a", 0, 0, 0.1241], ["S", "3a", 0, 0, 0.6206]], "relaxed_in": "r²SCAN+rVV10", "starting_structure": "a calculated one, made by putting other elements into a structure from the Materials Project or the Crystallography Open Database and relaxing it with the learned potential PET-OMat"}, "ground_state": {"method": "r²SCAN+rVV10", "program": "dft", "energy_above_hull_meV_per_atom": 12, "magnetic_order": "none"}, "notes_on_the_results": {"notes": ["Every transition is moved up by 0.44 eV, which makes the least direct gap 1.58 eV, as in HSE06. That is also its band gap.", "The transition across r²SCAN+rVV10's least direct gap, at Γ, is allowed: its Kane energy 2|p|²/m is 6.3 eV, as a mean over polarisations (9.5 across c and 0.00 along c). That is summed over the 2 transitions within about 0.03 eV of the lowest.", "Some polarisation reaches 1 per μm at 1.62 eV, and at 1.84 eV all of them do, a spread of 0.23 eV. By axis, it is first reached at 1.62 eV across c and 1.84 eV along c.", "Up to 9 eV, the mean ε₂, smoothed, has a peak of 12 at 5.8 eV.", "Light of 589 nm lies above the direct gap, so the index there is the real part of a complex one, which we haven't tested and which can change fast with the wavelength. The mean index rises by 0.0766 from 656 to 486 nm, for an Abbe number of 25.3, which doesn't count, since the crystal absorbs at or near those wavelengths.", "Sunlight (AM1.5G) offers 26.1 mA/cm² above the band gap of 1.58 eV, of which a film 500 nm thick on a mirror, with no reflection at its front, absorbs 23.5. With only the radiative loss of a perfect absorber with that gap, a film's efficiency would be 27.7%."]}, "run_times": {"this_property": ["HSE06 single point (4 atoms, 196 k-points): 27 s on 16 vCPUs (Intel Xeon).", "r²SCAN+rVV10 single point with independent-particle optics, 2 runs (4 atoms, 196 k-points): 15 s (1 k-point for the optics, 7 empty bands) and 79 s (20 empty bands) on 4 vCPUs (Intel Xeon).", "Together these used 13 vCPU-minutes."]}}